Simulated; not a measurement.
{"series": "Adatoms on bare TiN(100)", "what_changes": "the adatom", "about": "These values are gathered from the members' own records, and the series may have further members that aren't given here. A pair of members is compared in the methods that have both. The methods disagree on it if two put it in opposite orders, each by more than any stated margin, and it's otherwise too close to tell if one is within that margin. Signs are counted likewise. A percentage is null where the mean size is within the margin. Agreement between methods doesn't show that they're right.", "quantities": [{"quantity": "barrier for hopping, in the easiest direction, in eV", "methods_and_checks": ["Plane-wave PAW in the DFT code. Sites and paths were searched on a learned potential that was corrected to each member's first method, and were converged in every semilocal one, while any hybrid's values are single points. A barrier for hopping is the highest saddle on the lowest route that was found from the adatom's lowest site to a copy of it, less that site's energy. On flat faces, mostly of metals, r²SCAN+rVV10's barriers have a median error of 26% against 87 measurements, which misses our mark of 20%. Only 9 of them weren't on metals."], "members": [{"member": "H", "note": "Its own record lists a doubt.", "r²SCAN+rVV10": 0.573, "rev-vdW-DF2": 0.487, "RPBE": 0.561}, {"member": "B", "note": "Its own record lists a doubt.", "r²SCAN+rVV10": 1.302, "rev-vdW-DF2": 1.116, "RPBE": 1.076}, {"member": "C", "note": "Its own record lists a doubt.", "r²SCAN+rVV10": 1.536, "rev-vdW-DF2": 1.383, "RPBE": 1.32}, {"member": "N", "note": "Its own record lists a doubt.", "r²SCAN+rVV10": 0.664, "rev-vdW-DF2": 0.665, "RPBE": 0.661}, {"member": "O", "note": "Its own record lists a doubt.", "RPBE": 1.073}, {"member": "F", "note": "Its own record lists a doubt.", "r²SCAN+rVV10": 0.895, "rev-vdW-DF2": 0.846, "RPBE": 0.926}, {"member": "Na", "note": "Its own record lists a doubt.", "r²SCAN+rVV10": 0.134, "rev-vdW-DF2": 0.093, "RPBE": 0.055}, {"member": "Mg", "note": "Its own record lists a doubt.", "r²SCAN+rVV10": 0.329, "rev-vdW-DF2": 0.199, "RPBE": 0.144}, {"member": "Al", "note": "Its own record lists a doubt.", "r²SCAN+rVV10": 0.675, "rev-vdW-DF2": 0.555, "RPBE": 0.524}, {"member": "Si", "note": "Its own record lists a doubt.", "r²SCAN+rVV10": 1.03, "rev-vdW-DF2": 0.869, "RPBE": 0.837}, {"member": "P", "note": "Its own record lists a doubt.", "r²SCAN+rVV10": 1.321, "rev-vdW-DF2": 1.357, "RPBE": 1.194}, {"member": "S", "note": "Its own record lists a doubt.", "r²SCAN+rVV10": 0.257, "rev-vdW-DF2": 0.227, "RPBE": 0.386}, {"member": "Cl", "note": "Its own record lists a doubt.", "r²SCAN+rVV10": 0.34, "rev-vdW-DF2": 0.309, "RPBE": 0.369}, {"member": "Ti", "note": "Its own record lists a doubt.", "r²SCAN+rVV10": 0.382, "rev-vdW-DF2": 0.24, "RPBE": 0.289}, {"member": "V", "note": "Its own record lists a doubt.", "r²SCAN+rVV10": 0.403, "rev-vdW-DF2": 0.348, "RPBE": 0.398}, {"member": "Cr", "note": "Its own record lists a doubt.", "r²SCAN+rVV10": 0.272, "rev-vdW-DF2": 0.48, "RPBE": 0.345}, {"member": "Mn", "note": "Its own record lists a doubt.", "r²SCAN+rVV10": 0.265, "rev-vdW-DF2": 0.264, "RPBE": 0.218}, {"member": "Fe", "note": "Its own record lists a doubt.", "r²SCAN+rVV10": 0.591, "rev-vdW-DF2": 0.353, "RPBE": 0.409}, {"member": "Co", "note": "Its own record lists a doubt.", "r²SCAN+rVV10": 0.233, "rev-vdW-DF2": 0.199, "RPBE": 0.239}, {"member": "Ni", "note": "Its own record lists a doubt.", "r²SCAN+rVV10": 0.468, "rev-vdW-DF2": 0.403, "RPBE": 0.416}, {"member": "Cu", "note": "Its own record lists a doubt.", "r²SCAN+rVV10": 0.046, "rev-vdW-DF2": 0.012, "RPBE": 0.039}, {"member": "Zn", "note": "Its own record lists a doubt.", "r²SCAN+rVV10": 0.035, "rev-vdW-DF2": 0.028, "RPBE": 0.018}, {"member": "Ga", "note": "Its own record lists a doubt.", "r²SCAN+rVV10": 0.39, "rev-vdW-DF2": 0.299, "RPBE": 0.272}, {"member": "Ge", "note": "Its own record lists a doubt.", "r²SCAN+rVV10": 0.879, "rev-vdW-DF2": 0.721, "RPBE": 0.695}, {"member": "Y", "note": "Its own record lists a doubt.", "r²SCAN+rVV10": 0.226, "rev-vdW-DF2": 0.084, "RPBE": 0.108}, {"member": "Zr", "note": "Its own record lists a doubt.", "r²SCAN+rVV10": 0.273, "rev-vdW-DF2": 0.179, "RPBE": 0.187}, {"member": "Nb", "note": "Its own record lists a doubt.", "r²SCAN+rVV10": 0.408, "rev-vdW-DF2": 0.279, "RPBE": 0.332}, {"member": "Mo", "note": "Its own record lists a doubt.", "r²SCAN+rVV10": 0.405, "rev-vdW-DF2": 0.349, "RPBE": 0.387}, {"member": "Ru", "note": "Its own record lists a doubt.", "r²SCAN+rVV10": 0.377, "rev-vdW-DF2": 0.317, "RPBE": 0.391}, {"member": "Rh", "note": "Its own record lists a doubt.", "r²SCAN+rVV10": 0.434, "rev-vdW-DF2": 0.418, "RPBE": 0.447}, {"member": "Pd", "note": "Its own record lists a doubt.", "r²SCAN+rVV10": 0.205, "rev-vdW-DF2": 0.228, "RPBE": 0.171}, {"member": "Ag", "note": "Its own record lists a doubt.", "r²SCAN+rVV10": 0.037, "rev-vdW-DF2": 0.029, "RPBE": 0.04}, {"member": "In", "note": "Its own record lists a doubt.", "r²SCAN+rVV10": 0.257, "rev-vdW-DF2": 0.216, "RPBE": 0.185}, {"member": "Sn", "note": "Its own record lists a doubt.", "r²SCAN+rVV10": 0.786, "rev-vdW-DF2": 0.658, "RPBE": 0.624}, {"member": "Sb", "note": "Its own record lists a doubt.", "r²SCAN+rVV10": 0.818, "rev-vdW-DF2": 0.884, "RPBE": 0.692}, {"member": "Hf", "note": "Its own record lists a doubt.", "r²SCAN+rVV10": 0.337, "rev-vdW-DF2": 0.161, "RPBE": 0.216}, {"member": "Ta", "note": "Its own record lists a doubt.", "r²SCAN+rVV10": 0.478, "rev-vdW-DF2": 0.337, "RPBE": 0.395}, {"member": "W", "note": "Its own record lists a doubt.", "r²SCAN+rVV10": 0.589, "rev-vdW-DF2": 0.543, "RPBE": 0.589}, {"member": "Os", "note": "Its own record lists a doubt.", "r²SCAN+rVV10": 0.651, "rev-vdW-DF2": 0.73, "RPBE": 0.752}, {"member": "Ir", "note": "Its own record lists a doubt.", "r²SCAN+rVV10": 0.582, "rev-vdW-DF2": 0.58, "RPBE": 0.441}, {"member": "Pt", "note": "Its own record lists a doubt.", "r²SCAN+rVV10": 0.103, "rev-vdW-DF2": 0.058, "RPBE": 0.145}, {"member": "Au", "note": "Its own record lists a doubt.", "r²SCAN+rVV10": 0.046, "rev-vdW-DF2": 0.041, "RPBE": 0.105}, {"member": "Pb", "note": "Its own record lists a doubt.", "r²SCAN+rVV10": 0.607, "rev-vdW-DF2": 0.533, "RPBE": 0.487}], "agreement": {"margin": 0.02, "all methods": {"on_each_member's_sign": {"agree": 40, "disagree": 0, "too_close_to_tell": 2}, "on_each_pair's_order": {"agree": 730, "disagree": 63, "too_close_to_tell": 68}}, "r²SCAN+rVV10 against RPBE": {"on_each_member's_sign": {"agree": 41, "disagree": 0, "too_close_to_tell": 1}, "on_each_pair's_order": {"agree": 755, "disagree": 38, "too_close_to_tell": 68}, "mean_difference": 0.0608, "mean_absolute_difference_as_percent_of_the_mean_size": 19.7, "mean_absolute_difference_in_changes_between_members_as_percent_of_their_mean_size": 30.2}, "rev-vdW-DF2 against RPBE": {"on_each_member's_sign": {"agree": 40, "disagree": 0, "too_close_to_tell": 2}, "on_each_pair's_order": {"agree": 772, "disagree": 30, "too_close_to_tell": 59}, "mean_difference": -0.00019, "mean_absolute_difference_as_percent_of_the_mean_size": 13.0, "mean_absolute_difference_in_changes_between_members_as_percent_of_their_mean_size": 22.9}}}, {"quantity": "adsorption energy, in eV", "methods_and_checks": ["Plane-wave PAW in the DFT code. Sites and paths were searched on a learned potential that was corrected to each member's first method, and were converged in every semilocal one, while any hybrid's values are single points. An adsorption energy is from the clean slab and the free atom, and is negative where the atom binds. Against 26 measured adsorption energies of metal atoms, nearly all on metals, r²SCAN+rVV10's median error is 26% (0.53 eV; always guessing the measured median gives 15%), and it binds too strongly in 21. That misses our mark of 10%."], "members": [{"member": "H", "note": "Its own record lists a doubt.", "r²SCAN+rVV10": -2.235, "rev-vdW-DF2": -2.175, "RPBE": -1.966}, {"member": "B", "note": "Its own record lists a doubt.", "r²SCAN+rVV10": -4.807, "rev-vdW-DF2": -4.634, "RPBE": -4.172}, {"member": "C", "note": "Its own record lists a doubt.", "r²SCAN+rVV10": -5.543, "rev-vdW-DF2": -5.607, "RPBE": -5.094}, {"member": "N", "note": "Its own record lists a doubt.", "r²SCAN+rVV10": -3.851, "rev-vdW-DF2": -4.15, "RPBE": -3.671}, {"member": "O", "note": "Its own record lists a doubt.", "r²SCAN+rVV10": -6.107, "rev-vdW-DF2": -6.105, "RPBE": -5.817}, {"member": "F", "note": "Its own record lists a doubt.", "r²SCAN+rVV10": -5.539, "rev-vdW-DF2": -5.517, "RPBE": -5.14}, {"member": "Na", "note": "Its own record lists a doubt.", "r²SCAN+rVV10": -0.747, "rev-vdW-DF2": -0.77, "RPBE": -0.436}, {"member": "Mg", "note": "Its own record lists a doubt.", "r²SCAN+rVV10": -0.831, "rev-vdW-DF2": -0.614, "RPBE": -0.242}, {"member": "Al", "note": "Its own record lists a doubt.", "r²SCAN+rVV10": -2.846, "rev-vdW-DF2": -2.61, "RPBE": -2.097}, {"member": "Si", "note": "Its own record lists a doubt.", "r²SCAN+rVV10": -4.235, "rev-vdW-DF2": -4.047, "RPBE": -3.443}, {"member": "P", "note": "Its own record lists a doubt.", "r²SCAN+rVV10": -3.767, "rev-vdW-DF2": -3.747, "RPBE": -3.058}, {"member": "S", "note": "Its own record lists a doubt.", "r²SCAN+rVV10": -4.213, "rev-vdW-DF2": -3.974, "RPBE": -3.688}, {"member": "Cl", "note": "Its own record lists a doubt.", "r²SCAN+rVV10": -4.177, "rev-vdW-DF2": -3.937, "RPBE": -3.591}, {"member": "Ti", "note": "Its own record lists a doubt.", "r²SCAN+rVV10": -2.718, "rev-vdW-DF2": -3.243, "RPBE": -2.466}, {"member": "V", "note": "Its own record lists a doubt.", "r²SCAN+rVV10": -2.283, "rev-vdW-DF2": -2.771, "RPBE": -2.008}, {"member": "Cr", "note": "Its own record lists a doubt.", "r²SCAN+rVV10": -1.271, "rev-vdW-DF2": -1.581, "RPBE": -0.893}, {"member": "Mn", "note": "Its own record lists a doubt.", "r²SCAN+rVV10": -1.601, "rev-vdW-DF2": -1.585, "RPBE": -1.018}, {"member": "Fe", "note": "Its own record lists a doubt.", "r²SCAN+rVV10": -2.576, "rev-vdW-DF2": -2.546, "RPBE": -1.845}, {"member": "Co", "note": "Its own record lists a doubt.", "r²SCAN+rVV10": -2.31, "rev-vdW-DF2": -2.702, "RPBE": -1.846}, {"member": "Ni", "note": "Its own record lists a doubt.", "r²SCAN+rVV10": -2.648, "rev-vdW-DF2": -2.98, "RPBE": -2.184}, {"member": "Cu", "note": "Its own record lists a doubt.", "r²SCAN+rVV10": -1.926, "rev-vdW-DF2": -1.74, "RPBE": -1.302}, {"member": "Zn", "note": "Its own record lists a doubt.", "r²SCAN+rVV10": -0.45, "rev-vdW-DF2": -0.306, "RPBE": -0.026}, {"member": "Ga", "note": "Its own record lists a doubt.", "r²SCAN+rVV10": -2.348, "rev-vdW-DF2": -2.123, "RPBE": -1.529}, {"member": "Ge", "note": "Its own record lists a doubt.", "r²SCAN+rVV10": -3.616, "rev-vdW-DF2": -3.419, "RPBE": -2.715}, {"member": "Y", "note": "Its own record lists a doubt.", "r²SCAN+rVV10": -2.946, "rev-vdW-DF2": -2.925, "RPBE": -2.132}, {"member": "Zr", "note": "Its own record lists a doubt.", "r²SCAN+rVV10": -3.481, "rev-vdW-DF2": -3.974, "RPBE": -3.026}, {"member": "Nb", "note": "Its own record lists a doubt.", "r²SCAN+rVV10": -3.241, "rev-vdW-DF2": -3.887, "RPBE": -2.831}, {"member": "Mo", "note": "Its own record lists a doubt.", "r²SCAN+rVV10": -1.993, "rev-vdW-DF2": -2.823, "RPBE": -1.693}, {"member": "Ru", "note": "Its own record lists a doubt.", "r²SCAN+rVV10": -3.645, "rev-vdW-DF2": -4.226, "RPBE": -3.147}, {"member": "Rh", "note": "Its own record lists a doubt.", "r²SCAN+rVV10": -3.779, "rev-vdW-DF2": -4.222, "RPBE": -3.226}, {"member": "Pd", "note": "Its own record lists a doubt.", "r²SCAN+rVV10": -2.822, "rev-vdW-DF2": -2.635, "RPBE": -1.839}, {"member": "Ag", "note": "Its own record lists a doubt.", "r²SCAN+rVV10": -1.54, "rev-vdW-DF2": -1.442, "RPBE": -0.964}, {"member": "In", "note": "Its own record lists a doubt.", "r²SCAN+rVV10": -1.929, "rev-vdW-DF2": -1.8, "RPBE": -1.141}, {"member": "Sn", "note": "Its own record lists a doubt.", "r²SCAN+rVV10": -3.006, "rev-vdW-DF2": -2.877, "RPBE": -2.103}, {"member": "Sb", "note": "Its own record lists a doubt.", "r²SCAN+rVV10": -2.676, "rev-vdW-DF2": -2.705, "RPBE": -1.85}, {"member": "Hf", "note": "Its own record lists a doubt.", "r²SCAN+rVV10": -3.868, "rev-vdW-DF2": -3.841, "RPBE": -3.008}, {"member": "Ta", "note": "Its own record lists a doubt.", "r²SCAN+rVV10": -4.179, "rev-vdW-DF2": -4.366, "RPBE": -3.415}, {"member": "W", "note": "Its own record lists a doubt.", "r²SCAN+rVV10": -3.272, "rev-vdW-DF2": -3.99, "RPBE": -2.797}, {"member": "Os", "note": "Its own record lists a doubt.", "r²SCAN+rVV10": -4.36, "rev-vdW-DF2": -4.737, "RPBE": -3.658}, {"member": "Ir", "note": "Its own record lists a doubt.", "r²SCAN+rVV10": -4.665, "rev-vdW-DF2": -4.976, "RPBE": -3.895}, {"member": "Pt", "note": "Its own record lists a doubt.", "r²SCAN+rVV10": -4.258, "rev-vdW-DF2": -4.178, "RPBE": -3.393}, {"member": "Au", "note": "Its own record lists a doubt.", "r²SCAN+rVV10": -2.789, "rev-vdW-DF2": -2.546, "RPBE": -2.024}, {"member": "Pb", "note": "Its own record lists a doubt.", "r²SCAN+rVV10": -2.535, "rev-vdW-DF2": -2.532, "RPBE": -1.729}], "agreement": {"margin": 0.02, "all methods": {"on_each_member's_sign": {"agree": 43, "disagree": 0}, "on_each_pair's_order": {"agree": 794, "disagree": 94, "too_close_to_tell": 15}}, "rev-vdW-DF2 against r²SCAN+rVV10": {"on_each_member's_sign": {"agree": 43, "disagree": 0}, "on_each_pair's_order": {"agree": 814, "disagree": 75, "too_close_to_tell": 14}, "mean_difference": -0.0915, "mean_absolute_difference_as_percent_of_the_mean_size": 7.6, "mean_absolute_difference_in_changes_between_members_as_percent_of_their_mean_size": 22.7}, "RPBE against r²SCAN+rVV10": {"on_each_member's_sign": {"agree": 43, "disagree": 0}, "on_each_pair's_order": {"agree": 839, "disagree": 48, "too_close_to_tell": 16}, "mean_difference": 0.593, "mean_absolute_difference_as_percent_of_the_mean_size": 19.1, "mean_absolute_difference_in_changes_between_members_as_percent_of_their_mean_size": 16.8}}}]}